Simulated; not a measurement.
{"formula": "Y5CoTe4", "space_group": "I4/m", "property": "electric field gradients and quadrupole couplings", "method": {"name": "r²SCAN+rVV10", "program": "dft", "known_error": "In our tests on 74 crystals, none a known magnet or with a U, 83 quadrupole couplings lay typically 10% from the measured ones, but small ones can be far off, and in four salts with nearly degenerate d orbitals Fe's Mössbauer splittings were mostly 1.6 to 3 times too large."}, "notes": ["The gradients are for atoms at rest. Vzz is the tensor's principal value of largest size. A coupling is the size of eQVzz/h, for the isotope's tabulated quadrupole moment Q (Stone, IAEA, INDC(NDS)-0833, 2021). A site's number counts its element's sites in the structure's order.", "Spin–orbit coupling is left out, which can move the gradients at and beside Te. In our tests it moved some heavy elements' by next to nothing, and Bi's in Bi₂Se₃ by over half.", "The remaining notes are on the crystal's structure and ground state.", "r²SCAN+rVV10 can choose the wrong magnetic order, or give one to a crystal that really has none."], "caution": "The crystal's structure or ground state is in some doubt; see the notes after the results.", "values": {"sites": {"Y1": {"Vzz_1e21_V_per_m2": -13.3, "asymmetry": 0.01}, "Y2": {"Vzz_1e21_V_per_m2": 1.58, "asymmetry": 0.24}, "Co": {"Vzz_1e21_V_per_m2": -11.7, "asymmetry": 0.02, "Vzz_axis": "along c", "isotope": "59Co", "quadrupole_coupling_size_MHz": 119, "highest_NQR_line_MHz": 25.5}, "Te": {"Vzz_1e21_V_per_m2": 5.75, "asymmetry": 0.68}}}, "structure": {"cell": {"a": 9.651, "c": 6.088}, "sites": [["Y", "2a", 0, 0, 0], ["Y", "8h", 0.2475, 0.4113, 0], ["Co", "2b", 0, 0, 0.5], ["Te", "8h", 0.0902, 0.6911, 0]], "relaxed_in": "r²SCAN+rVV10", "starting_structure": "a calculated one from the Alexandria database"}, "ground_state": {"method": "r²SCAN+rVV10", "program": "dft", "energy_above_hull_meV_per_atom": 41, "magnetic_order": "antiferromagnetic"}, "notes_on_the_results": {"notes": ["By Löwdin's projections, Co's d orbitals hold 7.87 electrons, and dxy + dx²−y² − (dxz + dyz)/2 − dz² is −0.07, with z along the axis of Vzz. These counts move charge from anions to cations, so they compare only between sites with like neighbours, and to about 0.03 electron. A positive imbalance makes Vzz more positive, but uneven p orbitals, which aren't counted, often outweigh it.", "The gradients are those of the magnetic state, whose order, uneven filling of the orbitals or slight distortion can give a site a gradient or an asymmetry that the structure's symmetry forbids. Where it makes a site's atoms differ, the largest is given. Vzz runs from +1.50 to +1.58 at Y2 and from +5.51 to +5.75 at Te. An NQR line leaves out the hyperfine field of that order, which would split it.", "The remaining notes are on the crystal's structure and ground state.", "The ground state's band edges weren't searched for again with spin–orbit coupling, so its gap with that may be too wide.", "Calculated moments can open a gap as narrow as this crystal's in one that is really a metal, as r²SCAN's do in TaSe₂, though a real gap may also be wider."]}, "run_times": {"this_property": ["r²SCAN+rVV10 single point with electric field gradients (20 atoms, 75 k-points, spin-polarised): 1.9 min on 16 vCPUs (AMD EPYC).", "r²SCAN+rVV10 single point (20 atoms, 75 k-points, spin-polarised): 2.1 min on 16 vCPUs (AMD EPYC).", "Together these used 64 vCPU-minutes."]}}